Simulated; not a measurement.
{"formula": "Sb8Se9S3", "space_group": "P-1", "property": "relaxed structure and formation energy", "method": {"name": "r²SCAN+rVV10", "program": "dft", "known_error": "On crystals of molecules or chains in our tests, it missed measured formation enthalpies by 0.07 eV per atom and volumes by 3% on average. Its competing phases and elements may have used one too. Put on one zero, their energies agreed within 0.13 meV per atom in nine of ten, but about one magnetic run in fifty ended in another state."}, "notes": ["A learned potential took the relaxation's first steps, and DFT finished it. No distortion of lower symmetry was looked for, except any that an order of spins or orbitals brings, so the crystal may be unstable against one.", "The values with spin–orbit coupling rest on a further run, with no atom moved. All the others leave it out.", "The hull is built from a list of measured and predicted phases of these elements, in the same method. Most of those were relaxed by a learned potential and then loosely by DFT, which in a few left the potential's cell as it was.", "A label such as Sb1 counts that element's sites, in the structure's order.", "The formation energy is relative to rhombohedral Sb, trigonal Se and orthorhombic S₈.", "Our list of phases has no other structure of this formula, so none was compared.", "Without spin–orbit coupling, a narrow gap in r²SCAN+rVV10 of a compound of Sb, Te, Hg or Tl can be too wide as well as too narrow."], "values": {"formation_energy_eV_per_atom": -0.294, "energy_above_hull_meV_per_atom": 3, "cohesive_energy_eV_per_atom": 3.09, "band_gap_eV": 1.15, "gap_is_direct": false, "least_direct_gap_eV": 1.24, "density_g_per_cm3": 5.44, "volume_Å3_per_atom": 27.18, "magnetic_order": "none", "formation_energy_with_spin_orbit_eV_per_atom": -0.285, "band_gap_with_spin_orbit_eV": 1.1, "least_direct_gap_with_spin_orbit_eV": 1.17, "dimensions_of_bonding": 1, "is_polar": false, "nearest_neighbours_Å": {"Sb–S": 2.46, "Sb–Se": 2.6}, "neighbours": {"Sb1": "2 S at 2.46 and 2.83 Å and 4 Se (3 at 2.81 to 2.95 and 1 at 3.48 Å)", "Sb2": "3 S (1 at 2.53, 1 at 3.22 and 1 at 3.29 Å) and 3 Se (1 at 2.65, 1 at 2.70 and 1 at 3.15 Å)", "Sb3 and Sb6": "5 Se (3 at 2.66 to 2.68 and 2 at 3.16 to 3.27 Å) and 1 S at 3.22 to 3.24 Å [1 more Se at 3.84 to 3.85 Å]", "Sb4": "6 Se (4 at 2.60 to 3.01 and 2 at 3.49 to 3.54 Å) and 1 S at 2.94 Å", "Sb5": "2 S at 2.46 and 2.79 Å and 3 Se (1 at 2.81, 1 at 2.87 and 1 at 2.96 Å) [SbS₂Se₃ square pyramid; 2 more Se at 3.52 to 3.56 Å]", "Sb7": "2 S at 2.54 and 3.28 Å and 4 Se (2 at 2.68 to 2.70 and 2 at 3.16 to 3.18 Å) [1 more Se at 3.80 Å]", "Sb8": "5 Se (4 at 2.60 to 3.00 and 1 at 3.46 Å) and 1 S at 2.92 Å", "Se1, Se4, Se5 and Se9": "3 Sb at 2.65 to 2.87 Å", "Se2 and Se6": "5 Sb (2 at 2.67 to 2.70 and 3 at 3.18 to 3.56 Å, the nearest two 94 to 96° apart)", "Se3 and Se7": "5 Sb (1 at 2.60 and 4 at 2.95 to 3.17 Å)", "Se8": "3 Sb (1 at 2.66, 1 at 2.67 and 1 at 3.27 Å, the nearest two 97° apart)", "S1 and S3": "5 Sb (1 at 2.46 and 4 at 2.79 to 3.29 Å)", "S2": "3 Sb (1 at 2.53, 1 at 2.54 and 1 at 3.22 Å, the nearest two 100° apart)"}, "shortest_distances_of_other_pairs_Å": {"Sb–Sb": 3.88}, "lowest_mixture_of_other_formulas": [{"formula": "Sb2Se3", "space_group": "Pnma", "share_of_atoms": 0.75, "formation_energy_eV_per_atom": -0.289, "structure_is_from": "the Materials Project"}, {"formula": "Sb2S3", "space_group": "Pnma", "share_of_atoms": 0.25, "formation_energy_eV_per_atom": -0.319, "structure_is_from": "the Materials Project"}], "energy_above_that_mixture_meV_per_atom": 3}, "structure": {"cell": {"a": 7.898, "b": 11.54, "c": 12.559, "alpha": 90.37, "beta": 108.2, "gamma": 90.02}, "sites": [["Sb", "2i", 0.0493, 0.0288, 0.3581], ["Sb", "2i", 0.1053, 0.171, 0.9699], ["Sb", "2i", 0.1381, 0.6721, 0.5292], ["Sb", "2i", 0.1985, 0.5413, 0.1464], ["Sb", "2i", 0.3139, 0.4683, 0.8601], ["Sb", "2i", 0.3562, 0.3255, 0.4668], ["Sb", "2i", 0.3852, 0.8298, 0.0282], ["Sb", "2i", 0.4452, 0.9642, 0.6465], ["Se", "2i", 0.0241, 0.306, 0.7915], ["Se", "2i", 0.0596, 0.4459, 0.3689], ["Se", "2i", 0.098, 0.6306, 0.9469], ["Se", "2i", 0.2277, 0.8086, 0.7103], ["Se", "2i", 0.2669, 0.1867, 0.2876], ["Se", "2i", 0.3109, 0.0521, 0.8715], ["Se", "2i", 0.3503, 0.8682, 0.4486], ["Se", "2i", 0.4382, 0.5566, 0.6272], ["Se", "2i", 0.4806, 0.6962, 0.2111], ["S", "2i", 0.1478, 0.1194, 0.5452], ["S", "2i", 0.1834, 0.9383, 0.1169], ["S", "2i", 0.3996, 0.382, 0.0477]], "relaxed_in": "r²SCAN+rVV10", "before_relaxation": {"source": "an ordered model of a disordered alloy, made by putting other elements into a structure from the Materials Project or the Crystallography Open Database and relaxing it with the learned potential PET-OMat", "space_group": "P-1", "cell": {"a": 7.972, "b": 11.568, "c": 13.227, "alpha": 90.29, "beta": 107.32, "gamma": 90.06}, "sites": [["Sb", "2i", 0.0523, 0.0268, 0.3646], ["Sb", "2i", 0.1031, 0.1694, 0.9643], ["Sb", "2i", 0.1402, 0.6696, 0.5341], ["Sb", "2i", 0.1952, 0.5383, 0.1394], ["Sb", "2i", 0.3174, 0.4715, 0.8663], ["Sb", "2i", 0.3533, 0.3272, 0.4616], ["Sb", "2i", 0.3875, 0.8318, 0.0331], ["Sb", "2i", 0.44, 0.9656, 0.639], ["Se", "2i", 0.0282, 0.3099, 0.7971], ["Se", "2i", 0.0598, 0.4508, 0.368], ["Se", "2i", 0.1002, 0.6347, 0.952], ["Se", "2i", 0.223, 0.8117, 0.7039], ["Se", "2i", 0.27, 0.1832, 0.2938], ["Se", "2i", 0.311, 0.0471, 0.8703], ["Se", "2i", 0.3527, 0.8645, 0.453], ["Se", "2i", 0.4375, 0.552, 0.6273], ["Se", "2i", 0.4775, 0.6915, 0.2044], ["S", "2i", 0.1464, 0.1206, 0.5409], ["S", "2i", 0.1837, 0.9407, 0.1171], ["S", "2i", 0.3958, 0.3811, 0.043]]}}, "notes_on_the_results": {"notes": ["Through its 3 to 6 Se and 1 to 3 S, each Sb shares a face with 0 to 1 Sb, edges with 6 to 8 Sb, and corners with 2 to 6 Sb.", "The strongest bonds, judged by their lengths, form chains, and the shortest contact between those is Sb–Se at 3.18 Å.", "No moments survive from a start with parallel spins.", "The band gap is indirect, from a point near k = (0.02, 0.15, −0.45) to a point near k = (0, 0.37, −0.1). At their nearest, the two edges' k-points lie 0.22 Å⁻¹ apart. The least direct gap lies at a point near k = (0, 0.25, −0.08). Here k is in the reciprocal axes of the conventional cell."]}, "run_times": {"relaxation_and_ground_state": ["The learned potential PET-MAD, first guess at the structure, which DFT may not use (40 atoms): 15 s on 4 vCPUs (Intel Xeon).", "r²SCAN+rVV10 single point, 2 runs (40 atoms): 30 s (6 k-points) and 94 s (12 k-points, spin-polarised) on 4 vCPUs (Intel Xeon 6975P-C).", "r²SCAN+rVV10 relaxation (40 atoms, 12 k-points, 9 steps): 6 s on one H100 GPU.", "r²SCAN+rVV10 relaxation (40 atoms, 40 k-points, 5 steps): 86 s on 16 vCPUs (Intel Xeon).", "r²SCAN+rVV10 single point with band energies, 3 runs (40 atoms, 12 k-points): from 27 s (bands at 29 k-points) to 49 s (bands at 45 k-points) on 16 vCPUs (AMD EPYC), summing to 1.9 min.", "r²SCAN+rVV10+SOC single point with band energies (40 atoms, 6 k-points, bands at 15 k-points): 69 s on 16 vCPUs (AMD EPYC).", "Together these used 80 vCPU-minutes and 6 s of an H100."]}}